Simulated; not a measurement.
{"material": "YB₂ on InGaAs₂(001)", "family": "metallic compounds on III–V and II–VI semiconductors", "design": {"semiconductor": "InGaAs2", "face": "(001)", "contact": "YB2"}, "name": "YB₂ on InGaAs₂(001)", "semiconductor": "InGaAs2", "semiconductor_face": "(001)", "contact": "YB2", "contact_structure": "relaxed from COD 1510853", "contact_space_group": "P6/mmm", "spin": "none, so any magnetic order is left out", "terminating_element": null, "segregated_element": null, "method": "Periodic cells of alternating semiconductor and contact, each with two interfaces and its own orientation of the contact, which takes the strain. The learned potential PET-MAD chose each cell's endings and arrangement. Our DFT code then relaxed all but the semiconductor's middle in r²SCAN (PAW, 480 eV). A barrier joins r²SCAN's Fermi level to the bulk's HSE06 band edges through the electrostatic potential in that middle, with spin–orbit coupling in the valence edge. It and the interface energy are means of the cell's two interfaces. The interface energy is against the bulk semiconductor and the strained contact, whose strain energy is the learned potential's, at the chemical potentials given, which are in the middle of any range that is left free, and against the pure element for any added atoms. That with no reservoir has each cell at the potentials that favour it least, of those that the two crystals allow with the difference between the two mixed elements held as given. A relaxation has settled once its forces are under 0.12 eV/Å and the next step promises under 0.03 eV, or once they are under 0.35 eV/Å and two steps have gained under 0.03 eV.", "check_against_measurements": {"summary": "This method failed its comparison with measurements on such contacts. Against 47 published barriers of cleanly laid contacts on III–V crystals, nearly all pure metals and two on an antimony-covered face, it was 0.30 eV off (root mean square), and 0.19 eV too low on average. The difference between two contacts on one crystal was 0.22 eV off, which is worse than the 0.17 eV of predicting none, though the difference between two semiconductors under one metal did beat that. These compounds, the ordered alloys and interface energies are unchecked. So these values are this method's, and aren't known to be a real contact's.", "properties": {}}, "notes": ["arsenic's chemical potential is against its layers as r²SCAN relaxed them, which lie much further apart than in grey arsenic", "every interface is clean and at 0 K; the search lets the outer 3 to 4 Å of each crystal mix, which for a reactive metal can take up most or all of the contact, as that may be only 11 Å thick", "the search is short and can miss the lowest arrangement, and the barriers have no image lowering or band bending", "the k-mesh is shifted to leave out the zone's centre, so states at a band's very edge aren't sampled; a negative barrier means that the Fermi level lies in the band, and its size is rough", "VASP supplied the band edges' small steps from the k-mesh to the true extrema, and the spin–orbit shift", "the two mixed elements' chemical potentials differ as the energies of formation of InAs and GaAs do, or as nearly as the contact allows", "InGaAs₂ is an ordered crystal, which stands for the alloy with equal parts"], "caution": "Some of these results are doubtful; see the notes after them.", "electron_barrier_eV": -0.29, "hole_barrier_eV": 0.81, "hse06_band_gap_eV": 0.52, "interface_energy_J_per_m2": 0.16, "interface_energy_with_no_reservoir_J_per_m2": 1.26, "values_are": "means over the cells", "cells_without_a_result": 0, "barrier_standard_error_eV": 0.08, "barrier_standard_error_is": "from the 0.14 eV by which such a contact's cells usually scatter", "chemical_potentials_against_the_elements_eV": {"In": -0.36, "Ga": -0.49, "As": -0.36, "Y": -0.96, "B": -0.48}, "cells": [{"contact_face": "(0001)", "contact_strains_percent": [6.9, 2.8], "area_angstrom2": 51.8, "formula": "As26B30Ga12In12Y23", "electron_barrier_eV": -0.38, "hole_barrier_eV": 0.89, "interface_energy_J_per_m2": -0.19, "rough_electron_barriers_at_the_semiconductors_upper_and_lower_faces_from_the_field_in_its_middle_eV": [-0.48, -0.27], "k_mesh": [6, 4, 1], "largest_force_eV_per_angstrom": 0.051, "relaxation_settled": true, "thickest_mixed_layer_angstrom": 2.2, "contact_atoms": 53, "contact_atoms_over_3.6_angstrom_from_the_semiconductors": 40, "structure_from_the_learned_potential": {"lattice_angstrom": [[4.154, 4.154, 0.0], [-8.308, 4.154, 0.0], [3.887, 0.405, 39.789]], "species": ["B", "B", "B", "B", "B", "B", "B", "B", "B", "B", "Y", "Y", "Y", "Y", "Y", "As", "As", "As", "In", "Y", "In", "In", "As", "As", "As", "Ga", "Ga", "Ga", "As", "As", "As", "In", "In", "In", "As", "As", "As", "Ga", "Ga", "Ga", "As", "As", "As", "In", "In", "In", "As", "As", "As", "Ga", "Ga", "Ga", "As", "As", "As", "In", "In", "In", "As", "As", "As", "Y", "Y", "Ga", "Ga", "As", "Ga", "As", "Y", "Y", "Y", "Y", "Y", "B", "B", "B", "B", "B", "B", "B", "B", "B", "B", "Y", "Y", "Y", "Y", "Y", "B", "B", "B", "B", "B", "B", "B", "B", "B", "B", "Y", "Y", "Y", "Y", "Y"], "cartesian_positions_angstrom": [[-6.538, 3.662, -16.09], [2.574, 2.927, -16.082], [-3.717, 6.518, -16.082], [1.213, 1.569, -16.078], [2.083, 4.851, -16.061], [-0.75, 2.058, -16.039], [-1.303, 4.009, -16.042], [-4.577, 3.133, -16.04], [-3.186, 4.495, -16.037], [0.065, 5.397, -16.015], [-5.171, 5.109, -14.401], [0.653, 3.512, -14.28], [-0.102, 0.11, -14.26], [-2.633, 2.574, -14.169], [-1.889, 5.94, -14.158], [-6.047, 3.891, -12.021], [2.308, 4.488, -11.98], [-1.33, 3.987, -11.948], [-4.345, 6.388, -11.74], [0.797, 2.036, -11.172], [-1.814, 6.026, -10.211], [-2.132, 2.162, -10.054], [-4.25, 6.216, -8.961], [0.107, 2.099, -8.561], [-4.122, 2.07, -8.479], [-4.193, 4.26, -7.346], [0.019, -0.065, -7.397], [0.018, 4.106, -7.143], [-6.247, 4.155, -5.962], [2.145, 4.133, -5.924], [-2.123, 4.176, -5.93], [-2.077, 6.231, -4.323], [2.077, 2.077, -4.323], [-2.077, 2.077, -4.323], [0.0, 6.231, -2.726], [-4.154, 6.231, -2.726], [0.0, 2.077, -2.726], [-4.154, 4.154, -1.363], [0.0, 0.0, -1.363], [0.0, 4.154, -1.363], [-6.231, 4.154, 0.0], [2.077, 4.154, 0.0], [-2.077, 4.154, 0.0], [-2.077, 6.231, 1.597], [2.077, 2.077, 1.597], [-2.077, 2.077, 1.597], [0.0, 6.231, 3.195], [-4.154, 6.231, 3.195], [0.0, 2.077, 3.195], [-4.154, 4.154, 4.557], [0.0, 0.0, 4.557], [0.0, 4.154, 4.557], [-6.22, 4.056, 5.986], [2.058, 4.275, 5.943], [-2.068, 4.11, 5.913], [-6.024, 6.277, 7.327], [-2.13, 6.045, 7.599], [-2.047, 2.188, 7.649], [0.078, 1.973, 9.265], [0.038, 6.16, 9.302], [-4.221, 6.262, 9.243], [-6.136, 4.141, 9.974], [2.01, 4.033, 10.267], [-0.368, 1.939, 11.802], [-3.916, 1.972, 11.863], [-2.349, 6.428, 12.026], [-2.118, 3.937, 12.064], [-6.02, 6.018, 12.127], [-3.773, 8.033, 14.075], [-4.534, 4.634, 14.154], [-2.102, 2.151, 14.279], [1.153, 3.096, 14.319], [-1.251, 5.504, 14.453], [-5.134, 6.603, 16.038], [-6.037, 3.353, 16.044], [-3.257, 6.128, 16.045], [-6.51, 5.23, 16.048], [2.666, 4.396, 16.058], [-0.153, 1.592, 16.069], [-3.998, 2.79, 16.112], [-2.692, 4.082, 16.124], [0.672, 4.942, 16.137], [-0.708, 3.56, 16.139], [-3.757, 8.005, 17.995], [-2.094, 2.181, 18.017], [-4.598, 4.691, 18.0], [1.232, 3.015, 18.008], [-1.275, 5.52, 18.018], [2.629, 4.412, 19.905], [-4.022, 2.761, 19.906], [-6.514, 5.251, 19.904], [-0.696, 3.59, 19.91], [-3.19, 6.087, 19.903], [-5.158, 6.613, 19.904], [0.653, 4.94, 19.91], [-5.99, 3.288, 19.903], [-0.17, 1.62, 19.908], [-2.666, 4.113, 19.906], [-3.762, 8.013, 21.803], [-2.096, 2.179, 21.803], [-4.586, 4.69, 21.797], [1.223, 3.016, 21.806], [-1.264, 5.514, 21.797]]}, "structure_relaxed_in_r2scan": {"lattice_angstrom": [[4.154, 4.154, 0.0], [-8.308, 4.154, 0.0], [3.847, 0.398, 39.654]], "species": ["B", "B", "B", "B", "B", "B", "B", "B", "B", "B", "Y", "Y", "Y", "Y", "Y", "As", "As", "As", "In", "Y", "In", "In", "As", "As", "As", "Ga", "Ga", "Ga", "As", "As", "As", "In", "In", "In", "As", "As", "As", "Ga", "Ga", "Ga", "As", "As", "As", "In", "In", "In", "As", "As", "As", "Ga", "Ga", "Ga", "As", "As", "As", "In", "In", "In", "As", "As", "As", "Y", "Y", "Ga", "Ga", "As", "Ga", "As", "Y", "Y", "Y", "Y", "Y", "B", "B", "B", "B", "B", "B", "B", "B", "B", "B", "Y", "Y", "Y", "Y", "Y", "B", "B", "B", "B", "B", "B", "B", "B", "B", "B", "Y", "Y", "Y", "Y", "Y"], "cartesian_positions_angstrom": [[-6.275, 3.302, -16.035], [2.244, 3.155, -15.98], [-3.321, 6.273, -16.016], [1.015, 1.958, -15.977], [2.01, 4.921, -15.99], [-0.757, 2.163, -15.979], [-1.28, 3.986, -15.974], [-4.498, 3.073, -15.987], [-3.088, 4.495, -15.983], [0.159, 5.434, -15.953], [-5.208, 5.16, -14.596], [0.613, 3.616, -14.13], [-0.067, 0.089, -14.395], [-2.591, 2.609, -14.111], [-1.767, 5.906, -14.057], [-6.041, 3.975, -12.104], [2.427, 4.445, -11.962], [-1.282, 3.967, -11.837], [-4.241, 6.298, -11.902], [0.947, 2.069, -11.052], [-1.882, 6.087, -10.227], [-2.131, 2.113, -10.071], [-4.344, 6.217, -8.95], [0.034, 2.067, -8.489], [-4.152, 2.075, -8.494], [-4.204, 4.276, -7.352], [-0.012, -0.106, -7.37], [-0.017, 4.112, -7.156], [-6.257, 4.148, -5.947], [2.106, 4.134, -5.908], [-2.144, 4.177, -5.917], [-2.077, 6.231, -4.323], [2.077, 2.077, -4.323], [-2.077, 2.077, -4.323], [0.0, 6.231, -2.726], [-4.154, 6.231, -2.726], [0.0, 2.077, -2.726], [-4.154, 4.154, -1.363], [0.0, 0.0, -1.363], [0.0, 4.154, -1.363], [-6.231, 4.154, 0.0], [2.077, 4.154, 0.0], [-2.077, 4.154, 0.0], [-2.077, 6.231, 1.597], [2.077, 2.077, 1.597], [-2.077, 2.077, 1.597], [0.0, 6.231, 3.195], [-4.154, 6.231, 3.195], [0.0, 2.077, 3.195], [-4.154, 4.154, 4.557], [0.0, 0.0, 4.557], [0.0, 4.154, 4.557], [-6.22, 4.071, 5.96], [2.062, 4.284, 5.924], [-2.07, 4.102, 5.9], [-6.069, 6.286, 7.344], [-2.101, 6.056, 7.579], [-2.056, 2.186, 7.68], [0.125, 1.938, 9.221], [0.03, 6.06, 9.304], [-4.198, 6.255, 9.19], [-6.056, 4.129, 10.024], [2.093, 4.018, 10.324], [-0.313, 1.972, 11.734], [-3.911, 1.973, 11.906], [-2.293, 6.403, 12.076], [-2.151, 3.951, 12.046], [-5.98, 5.981, 12.192], [-3.829, 8.113, 13.95], [-4.542, 4.639, 14.328], [-2.051, 2.103, 14.164], [1.127, 3.139, 14.274], [-1.335, 5.592, 14.589], [-5.226, 6.712, 16.032], [-6.409, 3.57, 15.934], [-3.475, 6.518, 15.951], [-6.617, 5.33, 16.038], [2.603, 4.411, 16.016], [-0.16, 1.665, 16.021], [-3.667, 2.564, 16.091], [-2.465, 3.748, 16.088], [0.74, 4.94, 16.129], [-0.689, 3.501, 16.133], [-3.79, 8.049, 17.986], [-2.043, 2.135, 18.033], [-4.573, 4.668, 17.859], [1.229, 3.024, 17.965], [-1.276, 5.532, 17.95], [2.623, 4.374, 19.844], [-4.042, 2.771, 19.85], [-6.455, 5.232, 19.854], [-0.705, 3.648, 19.868], [-3.215, 6.048, 19.845], [-5.137, 6.551, 19.852], [0.614, 4.943, 19.869], [-5.956, 3.32, 19.844], [-0.122, 1.617, 19.848], [-2.664, 4.146, 19.848], [-3.803, 8.054, 21.698], [-2.039, 2.129, 21.678], [-4.554, 4.658, 21.819], [1.226, 3.02, 21.741], [-1.281, 5.54, 21.761]]}}, {"contact_face": "(0001)", "contact_strains_percent": [2.8, -1.1], "area_angstrom2": 86.3, "formula": "As41B54Ga20In19Y38", "electron_barrier_eV": -0.3, "hole_barrier_eV": 0.82, "interface_energy_J_per_m2": 0.5, "depth_of_the_deepest_atom_whose_bonding_differs_from_the_bulks_angstrom": 4.7, "k_mesh": [6, 2, 1], "largest_force_eV_per_angstrom": 0.211, "relaxation_settled": true, "thickest_mixed_layer_angstrom": 1.3, "contact_atoms": 92, "contact_atoms_over_3.6_angstrom_from_the_semiconductors": 72, "structure_from_the_learned_potential": {"lattice_angstrom": [[4.154, 4.154, 0.0], [-12.462, 8.308, 0.0], [4.377, -5.865, 37.941]], "species": ["B", "B", "B", "B", "B", "B", "B", "B", "B", "B", "B", "B", "B", "B", "B", "B", "B", "B", "Y", "Y", "Y", "Y", "Y", "Y", "Y", "Y", "Y", "As", "As", "In", "As", "In", "As", "In", "Y", "In", "Ga", "Ga", "Ga", "Ga", "Ga", "As", "As", "As", "As", "As", "As", "In", "In", "In", "In", "In", "As", "As", "As", "As", "As", "Ga", "Ga", "Ga", "Ga", "Ga", "As", "As", "As", "As", "As", "In", "In", "In", "In", "In", "As", "As", "As", "As", "As", "Ga", "Ga", "Ga", "Ga", "Ga", "As", "As", "As", "As", "As", "In", "In", "In", "In", "In", "As", "As", "As", "As", "As", "Ga", "Ga", "Ga", "Ga", "Y", "Ga", "As", "As", "As", "As", "As", "As", "Y", "Y", "Y", "Y", "Y", "Y", "Y", "Y", "Y", "B", "B", "B", "B", "B", "B", "B", "B", "B", "B", "B", "B", "B", "B", "B", "B", "B", "B", "Y", "Y", "Y", "Y", "Y", "Y", "Y", "Y", "Y", "B", "B", "B", "B", "B", "B", "B", "B", "B", "B", "B", "B", "B", "B", "B", "B", "B", "B", "Y", "Y", "Y", "Y", "Y", "Y", "Y", "Y", "Y"], "cartesian_positions_angstrom": [[-8.822, 7.937, -13.922], [-6.059, 10.704, -13.921], [-9.306, 9.784, -13.883], [-7.011, 7.453, -13.966], [-5.568, 8.899, -13.956], [-7.901, 11.19, -13.869], [-0.07, 0.529, -13.84], [-6.512, 5.626, -13.944], [1.347, 1.955, -13.839], [-3.713, 8.408, -13.946], [0.859, 3.79, -13.829], [-0.94, 4.271, -13.828], [2.27, 5.187, -13.824], [-4.162, 3.372, -13.856], [-4.646, 5.14, -13.901], [-2.344, 2.881, -13.819], [-3.209, 6.597, -13.91], [-1.419, 6.119, -13.842], [-7.428, 9.286, -12.137], [-10.643, 8.387, -11.997], [-5.119, 7.02, -12.238], [-0.487, 2.355, -11.957], [0.408, 5.709, -11.96], [-8.353, 6.054, -12.068], [-1.885, 8.017, -11.94], [-2.771, 4.779, -11.974], [2.677, 3.33, -11.941], [-0.012, 0.156, -9.647], [0.053, 4.005, -9.679], [-9.141, 9.771, -9.408], [-4.093, 3.744, -9.69], [-6.14, 10.417, -9.551], [-3.877, 7.764, -9.854], [-6.631, 7.12, -9.698], [-2.17, 1.951, -8.516], [-1.776, 6.084, -8.815], [-8.309, 8.598, -7.159], [-4.115, 5.073, -7.389], [-4.049, 7.919, -7.23], [0.228, 0.762, -7.229], [0.159, 3.382, -7.202], [-4.142, 10.435, -7.918], [-10.388, 8.346, -5.865], [-6.078, 4.106, -5.988], [-6.186, 8.33, -5.914], [2.196, 4.193, -6.054], [-2.038, 4.064, -6.106], [-6.231, 10.385, -4.323], [-2.077, 6.231, -4.323], [-6.231, 6.231, -4.323], [-10.385, 10.385, -4.323], [-2.077, 2.077, -4.323], [-8.308, 6.231, -2.726], [0.0, 6.231, -2.726], [-4.154, 6.231, -2.726], [-8.308, 10.385, -2.726], [0.0, 2.077, -2.726], [-8.308, 8.308, -1.363], [-4.154, 4.154, -1.363], [-4.154, 8.308, -1.363], [0.0, 0.0, -1.363], [0.0, 4.154, -1.363], [-10.385, 8.308, 0.0], [-6.231, 4.154, 0.0], [-6.231, 8.308, 0.0], [2.077, 4.154, 0.0], [-2.077, 4.154, 0.0], [-6.231, 10.385, 1.597], [-2.077, 6.231, 1.597], [-6.231, 6.231, 1.597], [-10.385, 10.385, 1.597], [-2.077, 2.077, 1.597], [-8.308, 6.231, 3.195], [0.0, 6.231, 3.195], [-4.154, 6.231, 3.195], [-8.308, 10.385, 3.195], [0.0, 2.077, 3.195], [-8.308, 8.308, 4.557], [-4.154, 4.154, 4.557], [-4.154, 8.308, 4.557], [0.0, 0.0, 4.557], [0.0, 4.154, 4.557], [-10.385, 8.301, 5.902], [-6.218, 4.175, 5.988], [-6.204, 8.301, 5.981], [2.082, 4.079, 5.896], [-2.116, 4.207, 5.918], [-2.132, 2.056, 7.352], [-10.392, 10.326, 7.521], [-6.19, 10.43, 7.522], [-2.191, 6.248, 7.589], [-6.119, 6.244, 7.637], [-0.017, 5.951, 8.936], [-0.12, 1.936, 9.011], [-8.245, 6.418, 9.134], [-8.3, 10.419, 9.122], [-4.105, 6.468, 9.413], [-0.094, 3.899, 10.384], [3.712, 4.125, 10.4], [-7.94, 8.426, 10.469], [-4.039, 8.657, 10.609], [0.123, 6.745, 11.492], [-4.004, 5.955, 11.891], [1.79, 4.257, 11.99], [-6.051, 8.48, 12.118], [-6.235, 4.338, 12.182], [-1.802, 4.369, 12.188], [-11.638, 8.68, 12.366], [-9.325, 8.298, 12.412], [-9.998, 10.429, 14.308], [-4.356, 8.986, 14.351], [-2.143, 6.645, 14.416], [0.157, 4.425, 14.455], [-0.811, 1.202, 14.462], [-5.369, 5.806, 14.506], [-6.71, 11.222, 14.509], [-7.614, 8.078, 14.556], [-3.084, 3.496, 14.61], [0.636, 2.534, 16.264], [-8.615, 11.764, 16.264], [-11.342, 9.024, 16.273], [2.031, 3.938, 16.285], [-8.154, 9.936, 16.286], [-3.968, 7.169, 16.326], [-7.223, 6.198, 16.323], [-9.534, 8.548, 16.307], [-2.58, 8.547, 16.332], [-9.026, 6.686, 16.318], [-1.198, 3.029, 16.324], [-5.753, 7.666, 16.338], [-6.237, 9.443, 16.334], [1.532, 5.756, 16.336], [-4.946, 3.914, 16.35], [-3.509, 5.344, 16.353], [-0.301, 6.239, 16.353], [-1.68, 4.852, 16.352], [-0.741, 1.156, 18.24], [-9.973, 10.39, 18.237], [-3.062, 3.468, 18.276], [0.179, 4.384, 18.257], [-5.364, 5.783, 18.279], [-2.14, 6.704, 18.281], [-7.66, 8.085, 18.267], [-4.431, 9.013, 18.284], [-6.744, 11.314, 18.253], [-11.338, 9.018, 20.172], [-8.105, 9.944, 20.183], [-1.196, 3.013, 20.172], [2.045, 3.939, 20.168], [-3.509, 5.329, 20.199], [-0.277, 6.249, 20.183], [-5.808, 7.64, 20.21], [-2.579, 8.564, 20.209], [-9.033, 6.717, 20.199], [-8.593, 11.76, 20.172], [-9.517, 8.53, 20.186], [1.556, 5.761, 20.172], [0.636, 2.525, 20.167], [-4.918, 3.92, 20.198], [-1.684, 4.84, 20.183], [-7.218, 6.23, 20.209], [-3.994, 7.149, 20.207], [-6.29, 9.458, 20.202], [-0.734, 1.153, 22.082], [-9.954, 10.388, 22.101], [-3.065, 3.468, 22.098], [0.174, 4.387, 22.077], [-5.373, 5.781, 22.148], [-2.146, 6.704, 22.126], [-7.658, 8.09, 22.152], [-4.441, 9.013, 22.157], [-6.725, 11.319, 22.131]]}, "structure_relaxed_in_r2scan": {"lattice_angstrom": [[4.154, 4.154, 0.0], [-12.462, 8.308, 0.0], [4.439, -5.952, 37.83]], "species": ["B", "B", "B", "B", "B", "B", "B", "B", "B", "B", "B", "B", "B", "B", "B", "B", "B", "B", "Y", "Y", "Y", "Y", "Y", "Y", "Y", "Y", "Y", "As", "As", "In", "As", "In", "As", "In", "Y", "In", "Ga", "Ga", "Ga", "Ga", "Ga", "As", "As", "As", "As", "As", "As", "In", "In", "In", "In", "In", "As", "As", "As", "As", "As", "Ga", "Ga", "Ga", "Ga", "Ga", "As", "As", "As", "As", "As", "In", "In", "In", "In", "In", "As", "As", "As", "As", "As", "Ga", "Ga", "Ga", "Ga", "Ga", "As", "As", "As", "As", "As", "In", "In", "In", "In", "In", "As", "As", "As", "As", "As", "Ga", "Ga", "Ga", "Ga", "Y", "Ga", "As", "As", "As", "As", "As", "As", "Y", "Y", "Y", "Y", "Y", "Y", "Y", "Y", "Y", "B", "B", "B", "B", "B", "B", "B", "B", "B", "B", "B", "B", "B", "B", "B", "B", "B", "B", "Y", "Y", "Y", "Y", "Y", "Y", "Y", "Y", "Y", "B", "B", "B", "B", "B", "B", "B", "B", "B", "B", "B", "B", "B", "B", "B", "B", "B", "B", "Y", "Y", "Y", "Y", "Y", "Y", "Y", "Y", "Y"], "cartesian_positions_angstrom": [[-8.881, 7.906, -13.818], [-6.099, 10.688, -13.822], [-9.378, 9.742, -13.804], [-7.078, 7.396, -13.846], [-5.576, 8.917, -13.844], [-7.941, 11.171, -13.797], [-0.132, 0.506, -13.792], [-6.561, 5.605, -13.878], [1.287, 1.924, -13.788], [-3.764, 8.407, -13.868], [0.789, 3.741, -13.792], [-0.999, 4.24, -13.802], [2.212, 5.161, -13.793], [-4.234, 3.315, -13.823], [-4.737, 5.111, -13.827], [-2.429, 2.818, -13.798], [-3.271, 6.577, -13.834], [-1.484, 6.074, -13.822], [-7.493, 9.266, -12.093], [-10.731, 8.367, -11.94], [-5.153, 7.041, -12.149], [-0.572, 2.358, -11.944], [0.329, 5.616, -11.951], [-8.349, 6.043, -11.926], [-1.933, 7.946, -11.937], [-2.859, 4.694, -12.034], [2.623, 3.317, -11.962], [-0.109, 0.301, -9.654], [0.021, 3.922, -9.575], [-9.233, 10.041, -9.354], [-4.026, 3.486, -9.762], [-6.24, 10.202, -9.454], [-4.091, 7.969, -9.686], [-6.047, 5.966, -9.502], [-2.239, 1.791, -8.424], [-2.026, 5.969, -9.064], [-8.205, 8.897, -7.177], [-4.15, 4.883, -7.54], [-4.064, 8.668, -7.2], [0.264, 0.803, -7.187], [0.088, 3.374, -7.106], [-4.08, 10.888, -8.255], [-10.29, 8.351, -5.894], [-6.134, 4.13, -5.969], [-6.149, 8.353, -5.91], [2.199, 4.163, -6.016], [-2.093, 4.085, -6.039], [-6.231, 10.385, -4.323], [-2.077, 6.231, -4.323], [-6.231, 6.231, -4.323], [-10.385, 10.385, -4.323], [-2.077, 2.077, -4.323], [-8.308, 6.231, -2.726], [0.0, 6.231, -2.726], [-4.154, 6.231, -2.726], [-8.308, 10.385, -2.726], [0.0, 2.077, -2.726], [-8.308, 8.308, -1.363], [-4.154, 4.154, -1.363], [-4.154, 8.308, -1.363], [0.0, 0.0, -1.363], [0.0, 4.154, -1.363], [-10.385, 8.308, 0.0], [-6.231, 4.154, 0.0], [-6.231, 8.308, 0.0], [2.077, 4.154, 0.0], [-2.077, 4.154, 0.0], [-6.231, 10.385, 1.597], [-2.077, 6.231, 1.597], [-6.231, 6.231, 1.597], [-10.385, 10.385, 1.597], [-2.077, 2.077, 1.597], [-8.308, 6.231, 3.195], [0.0, 6.231, 3.195], [-4.154, 6.231, 3.195], [-8.308, 10.385, 3.195], [0.0, 2.077, 3.195], [-8.308, 8.308, 4.557], [-4.154, 4.154, 4.557], [-4.154, 8.308, 4.557], [0.0, 0.0, 4.557], [0.0, 4.154, 4.557], [-10.384, 8.323, 5.893], [-6.218, 4.179, 5.959], [-6.212, 8.317, 5.962], [2.088, 4.106, 5.886], [-2.115, 4.226, 5.9], [-2.095, 2.087, 7.359], [-10.374, 10.357, 7.524], [-6.207, 10.448, 7.521], [-2.21, 6.264, 7.592], [-6.13, 6.249, 7.613], [-0.007, 5.928, 8.875], [-0.087, 1.974, 9.009], [-8.254, 6.446, 9.098], [-8.302, 10.467, 9.133], [-4.137, 6.471, 9.379], [-0.058, 3.929, 10.404], [3.735, 4.186, 10.438], [-7.933, 8.452, 10.451], [-4.088, 8.676, 10.566], [0.063, 6.852, 11.394], [-4.004, 6.033, 11.922], [1.798, 4.38, 11.975], [-6.063, 8.483, 12.059], [-6.306, 4.284, 12.143], [-1.822, 4.364, 12.112], [-11.565, 8.833, 12.337], [-9.308, 8.246, 12.37], [-9.985, 10.324, 14.349], [-4.377, 8.865, 14.361], [-2.146, 6.545, 14.405], [0.143, 4.295, 14.421], [-0.795, 1.067, 14.48], [-5.356, 5.663, 14.495], [-6.724, 11.126, 14.427], [-7.612, 7.958, 14.528], [-3.034, 3.363, 14.539], [0.644, 2.421, 16.239], [-8.61, 11.644, 16.228], [-11.322, 8.914, 16.243], [2.026, 3.824, 16.267], [-8.124, 9.83, 16.233], [-3.961, 7.052, 16.283], [-7.231, 6.064, 16.261], [-9.546, 8.413, 16.256], [-2.574, 8.42, 16.289], [-9.039, 6.573, 16.246], [-1.18, 2.92, 16.285], [-5.733, 7.558, 16.276], [-6.253, 9.335, 16.289], [1.513, 5.624, 16.282], [-4.935, 3.776, 16.288], [-3.488, 5.221, 16.288], [-0.286, 6.124, 16.294], [-1.679, 4.728, 16.3], [-0.738, 1.04, 18.212], [-9.961, 10.274, 18.208], [-3.055, 3.348, 18.231], [0.182, 4.267, 18.236], [-5.359, 5.661, 18.235], [-2.13, 6.582, 18.254], [-7.658, 7.964, 18.214], [-4.426, 8.895, 18.239], [-6.741, 11.196, 18.209], [-11.329, 8.908, 20.132], [-8.091, 9.832, 20.122], [-1.183, 2.903, 20.135], [2.063, 3.838, 20.119], [-3.496, 5.213, 20.152], [-0.256, 6.146, 20.143], [-5.797, 7.527, 20.144], [-2.565, 8.454, 20.162], [-9.023, 6.604, 20.141], [-8.601, 11.644, 20.13], [-9.529, 8.402, 20.126], [1.554, 5.641, 20.138], [0.624, 2.399, 20.12], [-4.917, 3.796, 20.151], [-1.694, 4.71, 20.15], [-7.227, 6.102, 20.141], [-4.003, 7.022, 20.151], [-6.301, 9.33, 20.146], [-0.729, 1.047, 22.047], [-9.954, 10.272, 22.03], [-3.055, 3.347, 22.056], [0.186, 4.278, 22.037], [-5.365, 5.657, 22.077], [-2.137, 6.583, 22.06], [-7.66, 7.964, 22.067], [-4.436, 8.888, 22.077], [-6.734, 11.201, 22.057]]}}, {"contact_face": "(10-10)", "contact_strains_percent": [5.3, -3.6], "area_angstrom2": 103.5, "formula": "As55B64Ga24In24Y42", "electron_barrier_eV": -0.19, "hole_barrier_eV": 0.71, "interface_energy_J_per_m2": 0.17, "rough_electron_barriers_at_the_semiconductors_upper_and_lower_faces_from_the_field_in_its_middle_eV": [-0.06, -0.32], "k_mesh": [4, 2, 1], "largest_force_eV_per_angstrom": 0.106, "relaxation_settled": true, "thickest_mixed_layer_angstrom": 3.3, "contact_atoms": 106, "contact_atoms_over_3.6_angstrom_from_the_semiconductors": 61, "structure_from_the_learned_potential": {"lattice_angstrom": [[-8.308, 0.0, 0.0], [-4.154, -12.462, 0.0], [2.436, -0.032, 39.042]], "species": ["Y", "Y", "Y", "Y", "Y", "Y", "Y", "Y", "B", "B", "B", "B", "B", "B", "B", "B", "B", "B", "B", "B", "B", "B", "B", "B", "Y", "Y", "Y", "Y", "Y", "Y", "Y", "Y", "As", "As", "As", "As", "As", "As", "In", "In", "In", "In", "In", "In", "Y", "Y", "As", "As", "As", "As", "As", "As", "Ga", "Ga", "Ga", "Ga", "Ga", "Ga", "As", "As", "As", "As", "As", "As", "In", "In", "In", "In", "In", "In", "As", "As", "As", "As", "As", "As", "Ga", "Ga", "Ga", "Ga", "Ga", "Ga", "As", "As", "As", "As", "As", "As", "In", "In", "In", "In", "In", "In", "As", "As", "As", "As", "As", "As", "Ga", "Ga", "Ga", "Ga", "Ga", "Ga", "As", "As", "As", "As", "As", "As", "In", "In", "In", "In", "In", "In", "As", "As", "As", "As", "As", "As", "Ga", "Ga", "Ga", "Ga", "Ga", "Ga", "As", "As", "As", "As", "As", "As", "As", "Y", "Y", "Y", "Y", "Y", "Y", "Y", "Y", "B", "B", "B", "B", "B", "B", "B", "B", "B", "B", "B", "B", "B", "B", "B", "B", "Y", "Y", "Y", "Y", "Y", "Y", "Y", "Y", "B", "B", "B", "B", "B", "B", "B", "B", "B", "B", "B", "B", "B", "B", "B", "B", "Y", "Y", "Y", "Y", "Y", "Y", "Y", "Y", "B", "B", "B", "B", "B", "B", "B", "B", "B", "B", "B", "B", "B", "B", "B", "B"], "cartesian_positions_angstrom": [[-7.13, -9.903, -16.734], [-9.165, -3.656, -16.727], [-6.072, -13.017, -16.722], [-4.535, -5.241, -16.761], [-10.768, -11.472, -16.724], [-8.171, -6.775, -16.736], [-5.545, -2.116, -16.704], [-3.507, -8.35, -16.742], [-4.802, -10.686, -15.759], [-9.482, -9.114, -15.824], [-8.418, -12.243, -15.756], [-3.194, -2.902, -15.798], [-2.191, -5.989, -15.841], [-7.882, -1.342, -15.711], [-5.85, -7.585, -15.753], [-6.85, -4.467, -15.708], [-2.689, -4.449, -15.165], [-5.363, -9.124, -14.949], [-9.982, -7.537, -15.0], [-8.971, -10.665, -14.964], [-3.696, -1.34, -14.932], [-4.267, -12.233, -14.911], [-7.316, -2.935, -14.892], [-6.32, -6.027, -14.926], [-6.644, -11.439, -13.736], [-7.829, -8.363, -13.84], [-3.044, -9.83, -13.798], [-8.895, -5.268, -13.678], [-1.312, -2.133, -13.7], [-10.218, -13.021, -13.69], [-4.884, -3.767, -13.779], [-3.872, -6.745, -13.843], [-3.71, -1.464, -12.698], [-9.0, -10.581, -12.698], [-7.29, -3.029, -12.492], [-4.277, -12.124, -12.703], [-6.423, -6.262, -12.664], [-2.861, -4.803, -11.915], [-10.794, -7.462, -10.903], [-5.268, -8.745, -11.99], [-2.229, -0.912, -10.304], [-6.388, -1.032, -10.388], [-10.397, -10.359, -10.191], [-6.324, -10.524, -10.1], [-5.995, -4.727, -10.308], [-2.01, -4.292, -9.367], [-8.151, -6.114, -8.923], [-4.123, -6.302, -8.808], [-8.379, -2.08, -8.826], [-4.262, -2.24, -8.882], [-8.371, -10.335, -8.545], [-4.186, -10.402, -8.57], [-8.288, -8.146, -7.339], [-8.122, -4.221, -7.31], [-4.154, -8.271, -7.265], [-4.163, -4.245, -7.259], [-4.23, -0.065, -7.304], [-0.054, -0.037, -7.271], [-10.362, -8.272, -5.943], [-1.993, -4.153, -5.98], [-6.241, -8.284, -5.93], [-6.166, -4.144, -5.884], [-6.281, -0.039, -5.93], [-2.139, -0.034, -5.944], [-10.385, -10.385, -4.323], [-2.077, -6.231, -4.323], [-6.231, -10.385, -4.323], [-6.231, -6.231, -4.323], [-6.231, -2.077, -4.323], [-2.077, -2.077, -4.323], [-8.308, -10.385, -2.726], [-8.308, -6.231, -2.726], [-4.154, -10.385, -2.726], [-4.154, -6.231, -2.726], [-4.154, -2.077, -2.726], [-8.308, -2.077, -2.726], [-8.308, -8.308, -1.363], [-8.308, -4.154, -1.363], [-4.154, -8.308, -1.363], [-4.154, -4.154, -1.363], [-4.154, 0.0, -1.363], [0.0, 0.0, -1.363], [-10.385, -8.308, 0.0], [-2.077, -4.154, 0.0], [-6.231, -8.308, 0.0], [-6.231, -4.154, 0.0], [-6.231, 0.0, 0.0], [-2.077, 0.0, 0.0], [-10.385, -10.385, 1.597], [-2.077, -6.231, 1.597], [-6.231, -10.385, 1.597], [-6.231, -6.231, 1.597], [-6.231, -2.077, 1.597], [-2.077, -2.077, 1.597], [-8.308, -10.385, 3.195], [-8.308, -6.231, 3.195], [-4.154, -10.385, 3.195], [-4.154, -6.231, 3.195], [-4.154, -2.077, 3.195], [-8.308, -2.077, 3.195], [-8.308, -8.308, 4.557], [-8.308, -4.154, 4.557], [-4.154, -8.308, 4.557], [-4.154, -4.154, 4.557], [-4.154, 0.0, 4.557], [0.0, 0.0, 4.557], [-10.395, -8.292, 5.95], [-2.071, -4.196, 5.96], [-6.226, -8.353, 5.913], [-6.226, -4.175, 5.928], [-6.227, 0.096, 5.938], [-2.087, -0.034, 5.918], [-6.192, -2.023, 7.412], [-2.061, -2.103, 7.509], [-6.203, -6.289, 7.496], [-6.273, -10.44, 7.508], [-10.336, -6.255, 7.601], [-10.43, -10.304, 7.62], [-8.245, -2.129, 9.078], [-4.139, -6.286, 9.178], [-4.151, -2.082, 9.122], [-8.237, -6.391, 9.195], [-4.26, -10.483, 9.203], [-8.277, -10.16, 9.222], [-8.71, -12.35, 10.098], [-7.544, -4.251, 10.126], [-5.058, -4.189, 10.183], [-5.018, -8.37, 10.345], [-8.204, -0.166, 10.521], [-7.68, -8.232, 10.983], [-10.284, -12.214, 11.933], [-8.455, -4.591, 12.457], [-1.361, -1.362, 12.468], [-3.089, -8.801, 12.517], [-6.655, -10.827, 12.532], [-4.9, -3.015, 12.534], [-3.8, -6.35, 12.683], [-5.734, -8.454, 13.416], [-9.484, -6.853, 13.504], [-9.034, -9.989, 13.519], [-3.803, -0.638, 13.543], [-2.518, -3.764, 13.567], [-7.263, -2.128, 13.571], [-4.168, -11.442, 13.585], [-6.146, -5.289, 13.701], [-1.315, -1.317, 14.744], [-6.57, -10.719, 14.768], [-2.943, -9.106, 14.797], [-4.932, -2.995, 14.792], [-8.497, -4.453, 14.796], [-3.828, -6.095, 14.844], [-7.517, -7.571, 14.921], [-10.165, -12.277, 14.929], [-10.706, -10.729, 15.584], [-9.074, -2.906, 15.574], [-5.487, -1.373, 15.603], [-6.016, -12.258, 15.594], [-4.396, -4.516, 15.637], [-7.086, -9.166, 15.637], [-8.02, -6.026, 15.658], [-3.377, -7.601, 15.679], [-3.12, -2.144, 16.546], [-4.729, -9.927, 16.552], [-2.055, -5.259, 16.566], [-8.351, -11.496, 16.571], [-9.372, -8.378, 16.571], [-7.824, -0.583, 16.574], [-6.738, -3.696, 16.592], [-5.708, -6.835, 16.6], [-6.002, -12.27, 17.537], [-10.687, -10.711, 17.569], [-7.05, -9.172, 17.564], [-4.398, -4.488, 17.563], [-9.093, -2.917, 17.532], [-5.466, -1.377, 17.568], [-3.378, -7.61, 17.564], [-8.046, -6.022, 17.57], [-1.313, -1.362, 18.466], [-10.147, -12.279, 18.486], [-6.52, -10.722, 18.481], [-3.897, -6.038, 18.498], [-8.569, -4.472, 18.476], [-4.932, -2.926, 18.489], [-11.187, -9.163, 18.491], [-7.546, -7.6, 18.483], [-7.278, -2.144, 19.445], [-3.649, -0.592, 19.445], [-4.18, -11.496, 19.441], [-9.882, -6.822, 19.437], [-6.235, -5.259, 19.444], [-2.599, -3.698, 19.441], [-8.854, -9.941, 19.443], [-5.213, -8.383, 19.441], [-1.308, -1.365, 20.402], [-10.141, -12.275, 20.419], [-6.514, -10.719, 20.404], [-3.904, -6.042, 20.41], [-8.57, -4.472, 20.386], [-4.93, -2.925, 20.425], [-11.188, -9.164, 20.409], [-7.546, -7.598, 20.386], [-9.084, -2.916, 21.306], [-5.448, -1.379, 21.36], [-5.986, -12.277, 21.344], [-3.401, -7.601, 21.336], [-8.058, -6.031, 21.282], [-4.421, -4.486, 21.348], [-10.668, -10.72, 21.341], [-7.038, -9.16, 21.319]]}, "structure_relaxed_in_r2scan": {"lattice_angstrom": [[-8.308, 0.0, 0.0], [-4.154, -12.462, 0.0], [2.438, -0.017, 39.008]], "species": ["Y", "Y", "Y", "Y", "Y", "Y", "Y", "Y", "B", "B", "B", "B", "B", "B", "B", "B", "B", "B", "B", "B", "B", "B", "B", "B", "Y", "Y", "Y", "Y", "Y", "Y", "Y", "Y", "As", "As", "As", "As", "As", "As", "In", "In", "In", "In", "In", "In", "Y", "Y", "As", "As", "As", "As", "As", "As", "Ga", "Ga", "Ga", "Ga", "Ga", "Ga", "As", "As", "As", "As", "As", "As", "In", "In", "In", "In", "In", "In", "As", "As", "As", "As", "As", "As", "Ga", "Ga", "Ga", "Ga", "Ga", "Ga", "As", "As", "As", "As", "As", "As", "In", "In", "In", "In", "In", "In", "As", "As", "As", "As", "As", "As", "Ga", "Ga", "Ga", "Ga", "Ga", "Ga", "As", "As", "As", "As", "As", "As", "In", "In", "In", "In", "In", "In", "As", "As", "As", "As", "As", "As", "Ga", "Ga", "Ga", "Ga", "Ga", "Ga", "As", "As", "As", "As", "As", "As", "As", "Y", "Y", "Y", "Y", "Y", "Y", "Y", "Y", "B", "B", "B", "B", "B", "B", "B", "B", "B", "B", "B", "B", "B", "B", "B", "B", "Y", "Y", "Y", "Y", "Y", "Y", "Y", "Y", "B", "B", "B", "B", "B", "B", "B", "B", "B", "B", "B", "B", "B", "B", "B", "B", "Y", "Y", "Y", "Y", "Y", "Y", "Y", "Y", "B", "B", "B", "B", "B", "B", "B", "B", "B", "B", "B", "B", "B", "B", "B", "B"], "cartesian_positions_angstrom": [[-7.144, -9.926, -16.733], [-9.162, -3.67, -16.72], [-6.081, -13.038, -16.712], [-4.559, -5.266, -16.739], [-10.78, -11.488, -16.731], [-8.17, -6.798, -16.736], [-5.554, -2.134, -16.699], [-3.525, -8.366, -16.748], [-4.807, -10.693, -15.784], [-9.495, -9.137, -15.84], [-8.428, -12.256, -15.76], [-3.197, -2.904, -15.804], [-2.188, -6.014, -15.872], [-7.89, -1.355, -15.722], [-5.863, -7.596, -15.764], [-6.865, -4.483, -15.709], [-2.699, -4.467, -15.18], [-5.379, -9.134, -14.962], [-9.988, -7.565, -15.027], [-8.977, -10.687, -14.994], [-3.716, -1.355, -14.929], [-4.278, -12.241, -14.914], [-7.345, -2.946, -14.918], [-6.352, -6.05, -14.923], [-6.669, -11.45, -13.717], [-7.838, -8.389, -13.837], [-3.05, -9.849, -13.85], [-8.862, -5.297, -13.717], [-1.308, -2.126, -13.708], [-10.218, -13.039, -13.694], [-4.912, -3.774, -13.773], [-3.888, -6.762, -13.874], [-3.708, -1.502, -12.644], [-9.043, -10.591, -12.658], [-7.279, -3.029, -12.455], [-4.277, -12.119, -12.691], [-6.412, -6.289, -12.656], [-2.853, -4.804, -11.977], [-10.708, -7.511, -10.976], [-5.243, -8.752, -12.015], [-2.244, -0.86, -10.292], [-6.373, -1.021, -10.415], [-10.333, -10.328, -10.173], [-6.31, -10.474, -10.132], [-6.041, -4.743, -10.315], [-2.043, -4.314, -9.397], [-8.181, -6.11, -8.881], [-4.134, -6.236, -8.758], [-8.388, -2.086, -8.821], [-4.254, -2.229, -8.844], [-8.326, -10.338, -8.506], [-4.163, -10.395, -8.578], [-8.285, -8.143, -7.34], [-8.161, -4.196, -7.289], [-4.134, -8.257, -7.288], [-4.179, -4.241, -7.228], [-4.206, -0.085, -7.311], [-0.036, -0.054, -7.294], [-10.356, -8.275, -5.936], [-2.014, -4.149, -5.943], [-6.225, -8.283, -5.935], [-6.194, -4.138, -5.869], [-6.266, -0.033, -5.928], [-2.12, -0.025, -5.936], [-10.385, -10.385, -4.323], [-2.077, -6.231, -4.323], [-6.231, -10.385, -4.323], [-6.231, -6.231, -4.323], [-6.231, -2.077, -4.323], [-2.077, -2.077, -4.323], [-8.308, -10.385, -2.726], [-8.308, -6.231, -2.726], [-4.154, -10.385, -2.726], [-4.154, -6.231, -2.726], [-4.154, -2.077, -2.726], [-8.308, -2.077, -2.726], [-8.308, -8.308, -1.363], [-8.308, -4.154, -1.363], [-4.154, -8.308, -1.363], [-4.154, -4.154, -1.363], [-4.154, 0.0, -1.363], [0.0, 0.0, -1.363], [-10.385, -8.308, 0.0], [-2.077, -4.154, 0.0], [-6.231, -8.308, 0.0], [-6.231, -4.154, 0.0], [-6.231, 0.0, 0.0], [-2.077, 0.0, 0.0], [-10.385, -10.385, 1.597], [-2.077, -6.231, 1.597], [-6.231, -10.385, 1.597], [-6.231, -6.231, 1.597], [-6.231, -2.077, 1.597], [-2.077, -2.077, 1.597], [-8.308, -10.385, 3.195], [-8.308, -6.231, 3.195], [-4.154, -10.385, 3.195], [-4.154, -6.231, 3.195], [-4.154, -2.077, 3.195], [-8.308, -2.077, 3.195], [-8.308, -8.308, 4.557], [-8.308, -4.154, 4.557], [-4.154, -8.308, 4.557], [-4.154, -4.154, 4.557], [-4.154, 0.0, 4.557], [0.0, 0.0, 4.557], [-10.396, -8.29, 5.934], [-2.072, -4.189, 5.944], [-6.223, -8.357, 5.897], [-6.225, -4.166, 5.923], [-6.227, 0.102, 5.92], [-2.083, -0.031, 5.905], [-6.199, -2.005, 7.428], [-2.048, -2.098, 7.515], [-6.201, -6.292, 7.496], [-6.266, -10.444, 7.512], [-10.346, -6.25, 7.605], [-10.424, -10.305, 7.624], [-8.244, -2.112, 9.082], [-4.151, -6.277, 9.179], [-4.144, -2.068, 9.104], [-8.238, -6.41, 9.161], [-4.248, -10.459, 9.192], [-8.278, -10.169, 9.2], [-8.634, -12.349, 10.156], [-7.554, -4.257, 10.115], [-5.076, -4.155, 10.176], [-4.995, -8.364, 10.383], [-8.219, -0.144, 10.558], [-7.689, -8.244, 10.997], [-10.274, -12.168, 11.934], [-8.451, -4.566, 12.396], [-1.37, -1.354, 12.478], [-3.058, -8.787, 12.516], [-6.636, -10.824, 12.504], [-4.896, -3.028, 12.514], [-3.82, -6.326, 12.677], [-5.699, -8.463, 13.456], [-9.482, -6.803, 13.489], [-8.999, -9.968, 13.555], [-3.805, -0.636, 13.59], [-2.519, -3.757, 13.601], [-7.254, -2.129, 13.59], [-4.151, -11.449, 13.61], [-6.175, -5.273, 13.73], [-1.343, -1.342, 14.752], [-6.556, -10.727, 14.764], [-2.97, -9.127, 14.797], [-4.955, -2.995, 14.805], [-8.529, -4.459, 14.86], [-3.828, -6.081, 14.836], [-7.536, -7.581, 14.936], [-10.166, -12.283, 14.966], [-10.71, -10.722, 15.617], [-9.074, -2.914, 15.608], [-5.487, -1.377, 15.649], [-6.016, -12.265, 15.604], [-4.38, -4.51, 15.644], [-7.07, -9.164, 15.665], [-8.027, -6.028, 15.692], [-3.394, -7.608, 15.679], [-3.125, -2.143, 16.55], [-4.735, -9.95, 16.563], [-2.064, -5.266, 16.588], [-8.34, -11.487, 16.57], [-9.381, -8.38, 16.574], [-7.841, -0.598, 16.562], [-6.742, -3.702, 16.592], [-5.709, -6.837, 16.612], [-6.007, -12.276, 17.534], [-10.694, -10.708, 17.556], [-7.05, -9.187, 17.548], [-4.409, -4.496, 17.554], [-9.099, -2.916, 17.532], [-5.466, -1.382, 17.556], [-3.391, -7.618, 17.548], [-8.058, -6.022, 17.564], [-1.327, -1.365, 18.463], [-10.152, -12.282, 18.472], [-6.521, -10.729, 18.476], [-3.902, -6.038, 18.489], [-8.579, -4.474, 18.485], [-4.938, -2.931, 18.486], [-11.193, -9.165, 18.482], [-7.552, -7.6, 18.474], [-7.281, -2.143, 19.436], [-3.654, -0.597, 19.44], [-4.189, -11.506, 19.434], [-9.888, -6.823, 19.425], [-6.24, -5.258, 19.425], [-2.599, -3.697, 19.432], [-8.857, -9.947, 19.419], [-5.218, -8.39, 19.417], [-1.311, -1.363, 20.38], [-10.147, -12.274, 20.387], [-6.526, -10.729, 20.382], [-3.91, -6.048, 20.392], [-8.58, -4.476, 20.374], [-4.932, -2.924, 20.401], [-11.194, -9.164, 20.383], [-7.553, -7.609, 20.366], [-9.088, -2.913, 21.301], [-5.456, -1.381, 21.334], [-5.992, -12.282, 21.325], [-3.413, -7.596, 21.312], [-8.061, -6.03, 21.274], [-4.427, -4.489, 21.328], [-10.679, -10.718, 21.32], [-7.047, -9.166, 21.293]]}}], "notes_on_the_results": {"notes": ["in cell 3 the two interfaces together are rich in the semiconductor's anions, as the search could choose among a face's endings and add atoms; a real contact with fewer to draw on could have another barrier", "at electron barriers under 0.17 eV the Fermi level is inside r²SCAN's own conduction band, whose electrons may hold the barrier up", "in 2 of its 3 cells the two crystals have mixed, so the interface isn't abrupt: the barrier there is that of the mixed layer found, and not of the contact's own crystal and face, and the interface energy includes the heat of that reaction, as far as this thin cell and short search let it go", "the search could add or remove atoms at the chemical potentials given, as if from a reservoir, and the interface energy includes what that gained; had the two crystals been their only source, with pure elements left over or the alloy's proportions shifted, the same cells would give 1.26 J/m², or less if those elements reacted in turn", "along (001) this ordered alloy is a stack of pure planes, and the search tried only three of each face's four endings, so which parent compound's layer meets the contact, and a surplus of up to a plane, may come from that limit or from only a slight preference", "the calculated gap is 0.2 to 0.4 eV narrower than the measured one"]}, "run_times": ["structure search with the learned potential PET-MAD, 6 runs (100 to 209 atoms): 462 to 1,366 s each on 16 vCPUs (AMD EPYC, Intel Xeon).", "r²SCAN relaxation in our DFT code, 2 runs (103 to 172 atoms): 164 to 992 s each on 16 vCPUs (AMD EPYC, Intel Xeon).", "r²SCAN single point in our DFT code (103 atoms): 580 s on 16 vCPUs (Intel Xeon).", "r²SCAN single point in our DFT code, 2 runs (172 to 209 atoms): 137 to 201 s each on 60 vCPUs (Intel Xeon).", "r²SCAN relaxation in our DFT code (209 atoms): 401 s on 60 vCPUs (Intel Xeon)."]}